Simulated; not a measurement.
{"formula": "Ba2GeS5", "space_group": "Cm", "property": "relaxed structure and formation energy", "method": {"name": "r²SCAN+rVV10", "program": "dft", "known_error": "On compounds with a large volume per atom in our tests, it missed measured formation enthalpies by 0.06 eV per atom and volumes by 1.7% on average. Its competing phases and elements may have used one too. Put on one zero, their energies agreed within 0.13 meV per atom in nine of ten, but about one magnetic run in fifty ended in another state."}, "notes": ["A learned potential took the relaxation's first steps, and DFT finished it. No distortion of lower symmetry was looked for, except any that an order of spins or orbitals brings, so the crystal may be unstable against one.", "The hull is built from a list of measured and predicted phases of these elements, in the same method. Most of those were relaxed by a learned potential and then loosely by DFT, which in a few left the potential's cell as it was.", "A label such as S1 counts that element's sites, in the structure's order.", "The formation energy is relative to bcc Ba, diamond Ge and orthorhombic S₈.", "Our list of phases has no other structure of this formula, so none was compared.", "The gap in r²SCAN+rVV10 is typically 20 to 30% too narrow, by our tests."], "structure": {"cell": {"a": 8.3, "b": 10.153, "c": 6.485, "beta": 127.5}, "sites": [["Ba", "4b", 0, 0.2395, 0], ["Ge", "2a", 0.4899, 0, 0.365], ["S", "2a", 0.2433, 0, 0.9458], ["S", "2a", 0.751, 0, 0.079], ["S", "2a", 0.7989, 0, 0.4328], ["S", "4b", 0.4846, 0.1945, 0.5062]], "relaxed_in": "r²SCAN+rVV10", "before_relaxation": {"source": "a calculated one from the Alexandria database", "space_group": "Cm", "cell": {"a": 8.404, "b": 10.303, "c": 6.692, "beta": 128.23}, "sites": [["Ba", "4b", 0, 0.2441, 0], ["Ge", "2a", 0.4903, 0, 0.3661], ["S", "2a", 0.2348, 0, 0.9526], ["S", "2a", 0.7415, 0, 0.0706], ["S", "2a", 0.7963, 0, 0.4197], ["S", "4b", 0.4899, 0.1937, 0.5085]]}}, "values": {"formation_energy_eV_per_atom": -1.433, "energy_above_hull_meV_per_atom": 88, "cohesive_energy_eV_per_atom": 4.42, "band_gap_eV": 1.79, "gap_is_direct": false, "least_direct_gap_eV": 1.87, "density_g_per_cm3": 3.89, "volume_Å3_per_atom": 27.1, "magnetic_order": "none", "dimensions_of_bonding": 3, "is_polar": true, "nearest_neighbours_Å": {"S–S": 2.08, "Ge–S": 2.19, "Ba–S": 3.2}, "neighbours": {"Ba": "10 S at 3.20 to 3.84 Å and 1 Ge at 3.58 Å", "Ge": "4 S (3 at 2.19 and 1 at 2.32 Å) [GeS₄ tetrahedron, angles 103 to 129°]", "S1": "1 Ge at 2.19 Å and 4 Ba (2 at 3.28 and 2 at 3.31 Å)", "S2": "1 S at 2.08 Å and 4 Ba (2 at 3.21 and 2 at 3.43 Å)", "S3": "1 S at 2.08 Å, 1 Ge at 2.32 Å (S–S–Ge 110°) and 4 Ba (2 at 3.54 and 2 at 3.84 Å)", "S4": "1 Ge at 2.19 Å and 4 Ba at 3.20 to 3.48 Å"}, "lowest_mixture_of_other_formulas": [{"formula": "Ba2GeS4", "space_group": "P2_1/m", "share_of_atoms": 0.875, "formation_energy_eV_per_atom": -1.738, "structure_is_by_analogy": true}, {"formula": "S", "share_of_atoms": 0.125}], "energy_above_that_mixture_meV_per_atom": 88}, "notes_on_the_results": {"notes": ["Through its 10 S, Ba shares faces with 6 Ba and 1 Ge, edges with 2 Ge, and corners with 10 Ba and 1 Ge. Through its 4 S, Ge shares faces with 2 Ba, edges with 4 Ba, and corners with 2 Ba.", "The Ba₂GeS₄ in the mixture lies 16 meV per atom below a measured form, which is in space group Pnma (COD 1538526).", "No moments survive from a start with parallel spins.", "The band gap is indirect, from a point near k = (0.07, 0, −0.33) to a point near k = (0.31, 0, −0.55). At their nearest, the two edges' k-points lie 0.22 Å⁻¹ apart. The least direct gap lies at the zone-boundary point k = (0, 0, 0.5). Here k is in the reciprocal axes of the conventional cell."]}, "run_times": {"relaxation_and_ground_state": ["The learned potential PET-MAD, first guess at the structure, which DFT may not use (8 atoms): 11 s on 4 vCPUs (AMD EPYC).", "r²SCAN+rVV10 single point, 2 runs (8 atoms): 14 s (48 k-points, spin-polarised) and 18 s (192 k-points) on 4 vCPUs (AMD EPYC).", "r²SCAN+rVV10 relaxation (8 atoms, 48 k-points, 8 steps): 22 s on 4 vCPUs (AMD EPYC).", "r²SCAN+rVV10 single point with band energies (8 atoms, 48 k-points, bands at 91 k-points): 12 s on 16 vCPUs (AMD EPYC).", "r²SCAN+rVV10 single point with band energies, 2 runs (8 atoms, 48 k-points): 12 s (bands at 20 k-points) and 14 s (bands at 34 k-points) on 4 vCPUs (AMD EPYC).", "Together these used 9.3 vCPU-minutes."]}}